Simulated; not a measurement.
{"formula": "RbSmO2", "space_group": "R-3m", "property": "point defect", "of": {"defect": "Cl on O's site"}, "method": {"name": "HSE06 supercell at one k-point, with the atoms held where r²SCAN left them after a search in PBEsol, and corrected for its size", "program": "VASP 6.6.1, with our DFT code for the band gap and the permittivities, and pydefect 0.10.1 for the correction"}, "notes": ["Charges from +1 to −1 were calculated, in a supercell of 48 atoms whose images lie 9.9 Å apart. There, at one mean-value k-point, away from Γ, VASP relaxed nine defect structures with PBEsol, and then, with r²SCAN, the best at each charge that the defect held. A relaxation stops, often at its first step in the second functional, once it is predicted to gain under 4 meV more in the first or 8 meV in the second, and that gain is counted. One that runs out of steps may have up to 50 meV left. The size correction (after Kumagai and Oba) uses a static permittivity of 10.3 to 19.0 by axis.", "Only the nearest neighbours are listed, so longer bonds may be left out.", "The remaining notes are on the crystal's structure and ground state.", "Sm is calculated as trivalent, with its 4f electrons held in the core, so their moment and levels are left out. Its PAW file is pslibrary's, regenerated with an added f projector that was set by agreement with VASP.", "Sm's empty 4f level may really lie below the conduction band, and narrow the gap.", "The gap in r²SCAN is usually too narrow, unless a real 4f level lies inside it."], "caution": "Some of these results are doubtful; see the notes after them.", "structure": {"cell": {"a": 3.582, "c": 19.619}, "sites": [["Rb", "3a", 0, 0, 0], ["Sm", "3b", 0, 0, 0.5], ["O", "6c", 0, 0, 0.2267]], "relaxed_in": "r²SCAN", "starting_structure": "a measured one from the Crystallography Open Database"}, "values": {"host_band_gap_eV": 4.93, "stable_charges": [1, 0], "further_charges_may_be_stable": true, "transition_levels": [{"charges": "+1/0", "above_valence_band_eV": 4.9, "below_conduction_band_eV": 0.03, "kind": "shallow donor"}]}, "ground_state": {"method": "r²SCAN", "program": "our DFT code", "energy_above_hull_meV_per_atom": 0, "magnetic_order_without_4f_moments": "none"}, "notes_on_the_results": {"notes": ["VASP then ran HSE06 on two of the defect's structures and on the perfect cell, with the atoms held. Those are the states that were stable in r²SCAN or might become so, and the hybrid hasn't tested any other charge. The valence-band top is the perfect cell's highest level, moved by r²SCAN's step from its k-point to the true top, and the gap of 4.9 eV is HSE06's by our DFT code. The 4f electrons of Sm are held in the core, so any band edge, level or trapping that they would bring is left out.", "As the Fermi level rises through the gap, the defect's charge goes from +1 to 0. (+1/0) is shallow: no deeper state of its electron was found, and a hydrogen-like model with a calculated band mass of 0.59 free-electron masses binds it by roughly 0.034 eV. No negative state was found to be stable in the gap.", "Counting from the valence-band top, the study from r²SCAN's energies, in the same gap, has (+1/0) shallow, about 0.034 eV from the conduction-band bottom by a hydrogen-like model.", "At a charge of +1, it has 3 Sm at 2.81 Å, 3 Rb at 2.97 Å and 3 O at 3.39 Å, where O had 3 Sm at 2.38 Å, 3 Rb at 2.94 Å and 3 O at 3.13 Å, and lies 0.4 Å off the site.", "In HSE06 some of the charge is in a band at a charge of 0, so that state is left out.", "At a charge of −1 the extra electrons spread widely from each of the search's usual starting structures that settled in PBEsol, whose conduction band lies too low. So three distorted starting structures were relaxed again at a k-point where that band lies 0.27 eV higher. None gave a settled structure with those electrons localised in the gap. A DX centre isn't ruled out.", "These further numbers aren't settled. A state at a charge of 0 isn't counted, since some of the charge is in a band. If it is counted, then by HSE06's own states, at +1 and 0, (+1/0) lies 0.02 eV inside the conduction band. The energy of so spread an electron depends on the cell. At its one k-point, the perfect crystal's lowest empty level lies 0.35 eV above the conduction-band bottom, and the electron gains up to 0.15 eV by exchange with itself.", "A shallow level's depth isn't the hybrid's own, since the model takes its mass and permittivity from the study in r²SCAN. HSE06 often makes so wide a gap too narrow, by a few tenths of an eV or, in the widest, by over 2 eV, so levels may lie further from one edge or both than is given, and one just inside the true gap may be missed.", "Another form of this crystal is 1 meV per atom lower, so this one may be unstable to a distortion that this supercell can't hold."], "on_the_method": {"known_error": "Twenty donors' levels were 0.13 eV from measured ones on average, but the eight deeper than 0.1 eV were 0.3 off and the worst 1.2."}}, "run_times": {"this_property": ["Our DFT code, r²SCAN single point (4 atoms, 196 k-points): 5 s on 4 vCPUs (Intel Xeon).", "Our DFT code, HSE06 single point with band energies (4 atoms, 81 k-points, bands at 3 k-points): 22 s on 16 vCPUs (Intel Xeon).", "Our DFT code, r²SCAN single point with band energies (4 atoms, 256 k-points, bands at 4 k-points): 4 s on 4 vCPUs (Intel Xeon).", "Our DFT code, r²SCAN DFPT Γ-point phonons, permittivity and Born charges with their ground state (4 atoms, 196 k-points, 256-point k-mesh for the field's response in a reduced basis, 672-point k-mesh for the sum of the electric susceptibility): 3.6 min on 4 vCPUs (Intel Xeon).", "pydefect, finite-size charge corrections, 10 runs: 2 s each on 4 vCPUs (Intel Xeon), summing to 20 s.", "Its runs, timed or not, include those on the perfect crystal, and the semilocal search for the defect's structures."]}}